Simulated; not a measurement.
{"what": "the O 1s, Si 2p and Al 2p XPS lines at a defect", "defect": "a vacancy of O", "passivant": "2 H", "place": "0.6 Å into the amorphous Al₂O₃ from interface 1, amorphous Al₂O₃ under amorphous SiO₂", "stack": "amorphous Al₂O₃ on amorphous SiO₂", "series": ["XPS lines: the passivants of one O vacancy (at O128, a vacancy of O) in a stack of amorphous Al₂O₃ on amorphous SiO₂, by the passivant"], "model": "The clean cell has 235 atoms and is 11.0 × 11.0 Å in the plane. It repeats 11 Å of amorphous Al₂O₃ and 13 Å of amorphous SiO₂, with no vacuum. The periodic stack has 11 Å of amorphous Al₂O₃ and 13 Å of amorphous SiO₂, with two abrupt interfaces and no hydrogen. Both glasses were melted and quenched together, with walls to keep their cations from mixing, on the learned potential NEP89, and then annealed on the learned potential PET-MAD, while a restraint kept the layers from polarising along the normal. This one was chosen from 8 that r²SCAN relaxed, by their energies, gaps, built-in fields and odd coordinations. r²SCAN aged it by keeping whichever of 140 local disturbances lowered it, and relaxed its atoms and its period at a fixed area. It is one model of many possible local structures.", "method": "XPS binding energies by ΔSCF in VASP 6.6.1, with plane waves to 420 eV and PAW potentials, in the screened hybrid HSE06, the meta-GGA r²SCAN and the GGA PBEsol, each self-consistent. A binding energy is the total energy with one core electron taken from one atom, less the ground state's, with the atoms held. The valence electrons relax about the hole. The hole is spherical and has no spin, and the other core electrons are frozen, so there are no multiplets, spin–orbit splittings, satellites or widths. The structures were relaxed beforehand in our DFT code's HSE06. The runs have the one k-point (¼, ¼, ¼). The electron leaves the cell, and the hole's periodic images are removed by this study's own solution of Komsa and Pasquarello's model, with the layers' calculated optical permittivities. That leaves a lone hole at its nearest interface, with the thick layer on each side going on for ever, and with any layer of under 8.5 Å between them as it is. No layer has free carriers. The defect has the lowest form that a search found near its site, from starts that were built by rule or proposed by learned potentials. It's named as it was built, and its bonds show what it became. Only a few of the added and near atoms have a hole. Most near ones were picked for a bond to an added atom or for the largest change of their potential in our DFT code, so they aren't typical. Each charge has the spin that a search for lower electronic states found in our DFT code, and keeps it with the hole. Of the charges that stayed at the defect, those given are up to three that HSE06 has lowest as the Fermi level crosses the gap of amorphous Al₂O₃, with the one at its top, and the neutral one of a bare O vacancy. None under −4 was tried, and those over +4 only for some impurities and added protons. The defect's own images are removed by that model too, with static permittivities, and its cell is lined up with the clean stack at the far atoms. The PAW files are Al_GW, H, O and Si_GW. VASP's warning from BRMIX comes once, as a charged cell's run starts from neutral atoms' densities, and is harmless there. Where mixing didn't settle, a run went on by direct minimisation, and any error from FEXCP is that first try's.", "known_errors": "Against measurements, this study's HSE06 values (r²SCAN's at metals) were off on average by 0.32 eV (28.4%) in 55 shifts of atoms at interfaces or defects (with the right sign in 50 of the 51 of 0.3 eV or more), 0.33 eV (12.1%) in 16 shifts between layers (with the right sign in 16 of the 16 of 0.3 eV or more) and 0.42 eV (42% of a typical shift of 1 eV) in 38 lines counted from another element's or from a metal's Fermi level. Our marks are 25% with nine right signs in ten for each of the first two groups, and 0.5 eV for the third. By those, the first misses. Without GeO₂'s values, whose miss led us to change Ge's PAW file, the first group was 0.29 eV (26.6%) off, and the first misses. 49 more measured values have no calculated one. A measured peak's assignment to a bonding is itself often inferred, and some were measured on another shell, as Ga's and Ge's 3d. Of the shifts in the first two groups, O's 12 were 0.50 eV (32.1%) off; Si's 36 were 0.20 eV (10.8%) off. As a test of the frozen core, HSE06's shifts between gas molecules were set against all-electron ΔSCF in PySCF: O 1s was, on average over 15 shifts, 0.02 eV (1%) off; Si 2p was, on average over 5 shifts, 0.26 eV (12%) too large; Al 2p was, on average over 2 shifts, 0.15 eV (12%) off. In r²SCAN, a cell of twice the area moved six shifts in three clean stacks by up to 0.04 eV (4% of a shift of 1 eV), and a 4 × 4 mesh of k-points by up to 0.01. A shift between two layers includes this model's interface dipole. Its error can only be judged from the band offsets, which have the functional's own error too. Over this study's defects the size checks average 0.02, 0.03 and 0.07 eV at charges 0, ±1 and ±2 (about 9, 3 and 6% of the initial-state changes), though far-reaching forms have none. At ±3 and ±4, where few have one, the correction for the defect's images averages 0.4 eV (25%). No higher charge has one, so those are the least sure. ", "notes": ["With the defect in charge +4, the passivant has left the vacancy's neighbours, and bonds only to O70 and O175; Si132 lies 1.4 Å from its own site in the clean stack; 19 bonds beyond the defect's own atoms have formed or broken, so the changes include a rearrangement of the stack; the far atoms' levels scatter by up to 0.20 eV about the model of its charge (20% of a shift of 1 eV), so the correction and line-up that all its values share are less sure.", "With the defect in charge +2, 13 bonds beyond the defect's own atoms have formed or broken, so the changes include a rearrangement of the stack."], "conventions": "A shift is positive where the binding energy is higher, and counts from a layer's mean line in the clean stack: O 1s and Al 2p from that of the amorphous Al₂O₃ and Si 2p from that of the amorphous SiO₂. A mean line is that of the layer's regular inner atoms, with their mean initial state and the mean screening of up to three of them. A shift's initial-state part is that of the core's Kohn–Sham level in the ground state, and its final-state part is the rest, which comes from how the hole is screened. Each binding energy is calculated as a difference from the same line in a gas, and put on an absolute scale by the measured O 1s at 539.9 eV in H₂O (as given in Huang, J. Chem. Theory Comput., 20, 7990, 2024), Si 2p at 107.3 eV in SiH₄ (as given in Ozaki, arXiv:1607.05544, 2016) and Al 2p at 79.33 eV in Al(C₅H₇O₂)₃ (as given in Schaaf, Lawrence Berkeley Laboratory preprint LBL-4176, 1975, on an old scale that is probably about 0.2 eV low). A shift uses no measured value. The valence edge of amorphous Al₂O₃ is its bulk's, at the layer's middle in the clean stack, in each functional's own bands, and a crystal's includes spin–orbit coupling. Its distance from this cell's last filled level is our DFT code's, with r²SCAN's for PBEsol. A measurement from the Fermi level is higher by that level's height over the edge. An IAO charge is an atom's charge in our DFT code's intrinsic atomic orbitals, in HSE06, without the hole. Atoms keep their numbers in the clean stack. A depth counts from the plane that divides two layers, which an interface's own atoms can lie on either side of. Interface 1 is amorphous Al₂O₃ under amorphous SiO₂. Interface 2 is amorphous Al₂O₃ over amorphous SiO₂. Added atoms follow the last. A change is an atom's binding energy with the defect, less its own in the clean stack. Places in Å count from the defect's centre, with z across the layers. In the model of the images the defect is three Gaussian charges of either sign, at that centre and 4 Å above and below it, which add up to its own and are fitted to the far atoms' levels.", "mean_lines_of_the_clean_stack": [{"line": "Al 2p", "layer": "amorphous Al₂O₃", "inner_atoms": 24, "of_which_a_hole_counts_in_the_mean": 3, "shift_eV": "the zero", "Al 2p binding energy from the valence edge of amorphous Al₂O₃, eV": {"HSE06": 72.06, "r²SCAN": 72.88, "PBEsol": 73.17}, "standard_deviation_of_their_initial_state_shifts_in_PBEsol_eV": 0.43, "slope_of_the_layer's_initial_state_shifts_along_z_in_PBEsol_eV_per_nm": -0.09, "part of the line that is screening by the other layers, in the continuum model, eV": 0.03}, {"line": "O 1s", "layer": "amorphous Al₂O₃", "inner_atoms": 36, "of_which_a_hole_counts_in_the_mean": 3, "shift_eV": "the zero", "O 1s binding energy from the valence edge of amorphous Al₂O₃, eV": {"HSE06": 528.57, "r²SCAN": 529.46, "PBEsol": 529.8}, "standard_deviation_of_their_initial_state_shifts_in_PBEsol_eV": 0.51, "slope_of_the_layer's_initial_state_shifts_along_z_in_PBEsol_eV_per_nm": -0.09, "part of the line that is screening by the other layers, in the continuum model, eV": 0.03}, {"line": "Si 2p", "layer": "amorphous SiO₂", "inner_atoms": 17, "of_which_a_hole_counts_in_the_mean": 3, "shift_eV": "the zero", "Si 2p binding energy from the valence edge of amorphous Al₂O₃, eV": {"HSE06": 100.19, "r²SCAN": 101.01, "PBEsol": 101.13}, "standard_deviation_of_their_initial_state_shifts_in_PBEsol_eV": 0.2, "slope_of_the_layer's_initial_state_shifts_along_z_in_PBEsol_eV_per_nm": -0.02, "part of the line that is screening by the other layers, in the continuum model, eV": -0.04}, {"line": "O 1s", "layer": "amorphous SiO₂", "inner_atoms": 33, "of_which_a_hole_counts_in_the_mean": 3, "shift_eV": {"HSE06": 0.68, "r²SCAN": 0.68, "PBEsol": 0.68}, "O 1s binding energy from the valence edge of amorphous Al₂O₃, eV": {"HSE06": 529.25, "r²SCAN": 530.14, "PBEsol": 530.48}, "standard_deviation_of_their_initial_state_shifts_in_PBEsol_eV": 0.16, "slope_of_the_layer's_initial_state_shifts_along_z_in_PBEsol_eV_per_nm": -0.02, "part of the line that is screening by the other layers, in the continuum model, eV": -0.04}], "the_same_atoms_in_the_clean_stack": [{"atom": "O70", "place": "3.2 Å into the amorphous Al₂O₃ from interface 1", "bonds_angstrom": {"Al38": 1.756, "Al20": 1.792, "Al49": 1.878}, "bond_angles_degrees": [99, 114, 122], "iao_charge": -0.9, "O 1s shift, eV": {"HSE06": -0.03, "r²SCAN": -0.04, "PBEsol": -0.04}, "parts_of_PBEsol's_shift_eV": {"initial_state": -0.06, "final_state": 0.02}}, {"atom": "O224", "place": "0.3 Å into the amorphous Al₂O₃ from interface 1", "bonds_angstrom": {"Si162": 1.657, "Al13": 1.748, "Al4": 1.936}, "bond_angles_degrees": [90, 126, 136], "iao_charge": -0.9, "O 1s shift, eV": {"HSE06": 0.48, "r²SCAN": 0.48, "PBEsol": 0.46}, "parts_of_PBEsol's_shift_eV": {"initial_state": 0.19, "final_state": 0.27}}, {"atom": "Si132", "place": "0.2 Å into the amorphous Al₂O₃ from interface 1", "bonds_angstrom": {"O128": 1.593, "O110": 1.605, "O65": 1.614, "O208": 1.682}, "iao_charge": 1.76, "Si 2p shift, eV": {"HSE06": -0.82, "r²SCAN": -0.82, "PBEsol": -0.81}, "parts_of_PBEsol's_shift_eV": {"initial_state": -0.62, "final_state": -0.19}}, {"atom": "Al38", "place": "2.2 Å into the amorphous Al₂O₃ from interface 1", "bonds_angstrom": {"O128": 1.718, "O96": 1.751, "O98": 1.751, "O70": 1.756}, "Al 2p shift, eV": {"HSE06": -0.7, "r²SCAN": -0.69, "PBEsol": -0.65}, "parts_of_PBEsol's_shift_eV": {"initial_state": -0.78, "final_state": 0.13}}], "with_the_defect": [{"charge": "+4", "net_spin_moment_mu_B": 0, "Fermi levels at which our DFT code's HSE06 has it lowest of the charges that stayed at the defect, in eV over the valence edge of amorphous Al₂O₃ where that layer comes nearest, in a gap of 5.44 eV": [0.0], "place": "2.4 Å into the amorphous Al₂O₃ from interface 1", "new_bonds_angstrom": {"Al11–O121": 1.93, "Al14–O99": 2.16, "Al15–O217": 2.09, "Al16–O123": 2.12, "Al20–O180": 1.95, "Al20–O191": 2.03, "Al32–O118": 1.98, "Al33–O218": 1.93, "Al36–O89": 1.81, "Al38–O81": 1.78, "Al43–O97": 1.85, "Al44–O175": 2.01, "O54–Si132": 1.76, "O70–H236": 0.96, "O175–H237": 0.96}, "broken_bonds_angstrom": {"Al4–O218": 3.22, "Al8–O77": 2.48, "Al14–O97": 2.79, "Al20–O70": 2.92, "Al20–O175": 3.25, "Al36–O81": 2.68, "Al36–O175": 3.55, "Al47–O116": 2.39}, "atoms_with_a_hole": [{"atom": "O70", "which": "bonded to the added H", "place": "3.0 Å into the amorphous Al₂O₃ from interface 1", "bonds_angstrom": {"H236": 0.964, "Al38": 1.797, "Al49": 1.883}, "bond_angles_degrees": [107, 110, 131], "iao_charge": -0.76, "O 1s shift, eV": {"HSE06": 4.06, "r²SCAN": 4.03, "PBEsol": 3.84}, "parts_of_PBEsol's_shift_eV": {"initial_state": 3.36, "final_state": 0.48}, "change_eV": {"HSE06": 4.1, "r²SCAN": 4.07, "PBEsol": 3.89}, "parts_of_PBEsol's_change_eV": {"initial_state": 3.42, "final_state": 0.47}}, {"atom": "O224", "which": "4.0 Å from the defect's centre", "place": "0.6 Å into the amorphous Al₂O₃ from interface 1", "bonds_angstrom": {"Si162": 1.7, "Al13": 1.785, "Al4": 1.856}, "bond_angles_degrees": [110, 118, 123], "iao_charge": -0.89, "O 1s shift, eV": {"HSE06": 2.63, "r²SCAN": 2.6, "PBEsol": 2.51}, "parts_of_PBEsol's_shift_eV": {"initial_state": 2.29, "final_state": 0.22}, "change_eV": {"HSE06": 2.16, "r²SCAN": 2.13, "PBEsol": 2.05}, "parts_of_PBEsol's_change_eV": {"initial_state": 2.1, "final_state": -0.05}}, {"atom": "Si132", "which": "3.8 Å from the defect's centre", "place": "0.3 Å into the amorphous Al₂O₃ from interface 1", "bonds_angstrom": {"O110": 1.557, "O65": 1.597, "O208": 1.634, "O54": 1.761}, "iao_charge": 1.77, "Si 2p shift, eV": {"HSE06": 1.95, "r²SCAN": 1.91, "PBEsol": 1.82}, "parts_of_PBEsol's_shift_eV": {"initial_state": 2.06, "final_state": -0.24}, "change_eV": {"HSE06": 2.77, "r²SCAN": 2.73, "PBEsol": 2.64}, "parts_of_PBEsol's_change_eV": {"initial_state": 2.69, "final_state": -0.05}}, {"atom": "Al38", "which": "2.0 Å from the defect's centre", "place": "3.2 Å into the amorphous Al₂O₃ from interface 1", "bonds_angstrom": {"O98": 1.72, "O96": 1.742, "O81": 1.779, "O70": 1.797}, "iao_charge": 1.39, "Al 2p shift, eV": {"HSE06": 1.92, "r²SCAN": 1.89, "PBEsol": 1.86}, "parts_of_PBEsol's_shift_eV": {"initial_state": 1.74, "final_state": 0.12}, "change_eV": {"HSE06": 2.61, "r²SCAN": 2.58, "PBEsol": 2.5}, "parts_of_PBEsol's_change_eV": {"initial_state": 2.52, "final_state": -0.02}}], "near_atoms_angstrom": {"H236": [0.15, 0.66, 0.3], "O70": [-0.26, 0.96, -0.52], "Al38": [-1.85, 0.14, -0.73], "O96": [-1.4, -1.54, -0.71], "H237": [0.48, -0.8, -2.17], "O56": [2.34, -0.21, -1.47], "O57": [0.05, -2.06, 1.98], "Al49": [0.26, 2.74, -0.8], "O208": [0.6, 2.6, 1.17], "Al30": [-0.23, -2.83, -1.15], "O175": [0.53, -1.68, -2.57], "O98": [-3.09, 0.48, 0.42], "O110": [-1.99, 2.45, 1.53], "Al10": [2.39, 1.33, -2.36], "Al20": [-0.82, 1.17, -3.38], "Si132": [-0.67, 3.05, 2.1], "O95": [1.03, 1.09, -3.51], "Si162": [-1.29, -2.31, 2.81], "O224": [-2.69, -2.27, 1.85], "Al44": [2.5, -1.54, -2.94], "O191": [-1.3, -0.61, -4.25], "Al25": [0.2, -1.67, -4.6], "O167": [1.93, -1.2, -4.62]}, "PBEsol's initial-state changes of the near atoms' lines, with no hole, eV": {"O70 1s": 3.42, "Al38 2p": 2.52, "O96 1s": 1.45, "O56 1s": 0.99, "O57 1s": 1.63, "Al49 2p": 1.77, "O208 1s": 2.12, "Al30 2p": 1.08, "O175 1s": 2.47, "O98 1s": 1.95, "O110 1s": 2.09, "Al10 2p": 1.41, "Al20 2p": 2.48, "Si132 2p": 2.69, "O95 1s": 1.6, "Si162 2p": 1.94, "Al44 2p": 0.98, "O191 1s": 2.63, "Al25 2p": 1.8, "O167 1s": 1.36}}, {"charge": "+2", "net_spin_moment_mu_B": 0, "place": "0.4 Å into the amorphous Al₂O₃ from interface 1", "new_bonds_angstrom": {"Al13–O178": 1.87, "Al15–O217": 1.83, "Al18–O92": 2.05, "Al19–O106": 2.0, "Al19–O188": 1.84, "Al29–O92": 2.17, "Al32–O177": 1.98, "Al36–O96": 2.27, "Al38–O81": 1.89, "Si132–H237": 1.46, "O224–H236": 0.96}, "broken_bonds_angstrom": {"Al4–O224": 2.76, "Al8–O178": 3.4, "Al20–O175": 3.11, "Al47–O116": 3.08, "Al49–O188": 2.6}, "atoms_with_a_hole": [{"atom": "O70", "which": "3.5 Å from the defect's centre", "place": "3.4 Å into the amorphous Al₂O₃ from interface 1", "bonds_angstrom": {"Al38": 1.754, "Al49": 1.774, "Al20": 1.825}, "bond_angles_degrees": [96, 107, 142], "iao_charge": -0.9, "O 1s shift, eV": {"HSE06": 1.96, "r²SCAN": 1.94, "PBEsol": 1.84}, "parts_of_PBEsol's_shift_eV": {"initial_state": 1.72, "final_state": 0.12}, "change_eV": {"HSE06": 1.99, "r²SCAN": 1.98, "PBEsol": 1.88}, "parts_of_PBEsol's_change_eV": {"initial_state": 1.79, "final_state": 0.09}}, {"atom": "O224", "which": "bonded to the added H", "place": "0.4 Å into the amorphous Al₂O₃ from interface 1", "bonds_angstrom": {"H236": 0.964, "Si162": 1.706, "Al13": 1.826}, "bond_angles_degrees": [107, 110, 139], "iao_charge": -0.76, "O 1s shift, eV": {"HSE06": 3.36, "r²SCAN": 3.32, "PBEsol": 3.15}, "parts_of_PBEsol's_shift_eV": {"initial_state": 2.51, "final_state": 0.64}, "change_eV": {"HSE06": 2.88, "r²SCAN": 2.85, "PBEsol": 2.69}, "parts_of_PBEsol's_change_eV": {"initial_state": 2.32, "final_state": 0.37}}, {"atom": "Si132", "which": "bonded to the added H", "place": "0.1 Å into the amorphous Al₂O₃ from interface 1", "bonds_angstrom": {"H237": 1.464, "O110": 1.591, "O65": 1.607, "O208": 1.685}, "iao_charge": 1.55, "Si 2p shift, eV": {"HSE06": 0.38, "r²SCAN": 0.36, "PBEsol": 0.33}, "parts_of_PBEsol's_shift_eV": {"initial_state": 0.6, "final_state": -0.27}, "change_eV": {"HSE06": 1.2, "r²SCAN": 1.18, "PBEsol": 1.15}, "parts_of_PBEsol's_change_eV": {"initial_state": 1.22, "final_state": -0.07}}, {"atom": "Al38", "which": "2.9 Å from the defect's centre", "place": "3.2 Å into the amorphous Al₂O₃ from interface 1", "bonds_angstrom": {"O98": 1.704, "O70": 1.754, "O96": 1.769, "O81": 1.888}, "iao_charge": 1.38, "Al 2p shift, eV": {"HSE06": 1.52, "r²SCAN": 1.49, "PBEsol": 1.44}, "parts_of_PBEsol's_shift_eV": {"initial_state": 1.39, "final_state": 0.05}, "change_eV": {"HSE06": 2.22, "r²SCAN": 2.18, "PBEsol": 2.09}, "parts_of_PBEsol's_change_eV": {"initial_state": 2.17, "final_state": -0.08}}], "near_atoms_angstrom": {"H237": [0.54, 0.49, 0.06], "H236": [-1.11, -0.91, 0.14], "O224": [-0.56, -1.67, -0.09], "Si132": [0.67, 1.93, 0.26], "Si162": [0.45, -2.09, 1.22], "O80": [-0.13, -1.07, 2.32], "O98": [-1.66, 1.04, -1.77], "O57": [1.81, -1.99, 0.44], "O110": [-0.63, 2.74, -0.18], "Al38": [-0.49, 0.46, -2.86], "O65": [1.1, 2.24, 1.78], "O208": [1.98, 2.36, -0.71], "Al13": [-1.3, -2.44, -1.57], "O96": [-0.55, -1.3, -2.86], "O218": [-2.75, -1.32, -1.28], "Si131": [-1.71, -1.01, 2.82], "O171": [-2.61, -1.68, 1.65], "O70": [0.93, 1.48, -3.06], "O206": [-3.12, 1.53, 0.88], "Al4": [-3.24, -2.29, 0.15], "O178": [-2.34, -3.68, -0.64]}, "PBEsol's initial-state changes of the near atoms' lines, with no hole, eV": {"O224 1s": 2.32, "Si132 2p": 1.22, "Si162 2p": 1.46, "O80 1s": 1.4, "O98 1s": 1.27, "O57 1s": 1.05, "O110 1s": 1.15, "Al38 2p": 2.17, "O65 1s": 1.09, "O208 1s": 1.48, "Al13 2p": 1.24, "O96 1s": 1.27, "O218 1s": 0.77, "Si131 2p": 1.32, "O171 1s": 1.48, "O70 1s": 1.79, "O206 1s": 1.12, "Al4 2p": 1.04, "O178 1s": 1.07}}, {"charge": "0", "net_spin_moment_mu_B": 0, "Fermi levels at which our DFT code's HSE06 has it lowest of the charges that stayed at the defect, in eV over the valence edge of amorphous Al₂O₃ where that layer comes nearest, in a gap of 5.44 eV": [3.08, 5.44], "place": "0.8 Å into the amorphous Al₂O₃ from interface 1", "new_bonds_angstrom": {"Al13–H237": 1.73, "Al36–O96": 2.0, "Al38–H237": 1.61, "Si132–H236": 1.47}, "atoms_with_a_hole": [{"atom": "O70", "which": "2.7 Å from the defect's centre", "place": "3.2 Å into the amorphous Al₂O₃ from interface 1", "bonds_angstrom": {"Al38": 1.736, "Al20": 1.835, "Al49": 1.946}, "bond_angles_degrees": [96, 106, 128], "iao_charge": -0.89, "O 1s shift, eV": {"HSE06": 0.16, "r²SCAN": 0.15, "PBEsol": 0.13}, "parts_of_PBEsol's_shift_eV": {"initial_state": 0.27, "final_state": -0.14}, "change_eV": {"HSE06": 0.19, "r²SCAN": 0.2, "PBEsol": 0.18}, "parts_of_PBEsol's_change_eV": {"initial_state": 0.33, "final_state": -0.15}}, {"atom": "O224", "which": "3.3 Å from the defect's centre", "place": "0.2 Å into the amorphous Al₂O₃ from interface 1", "bonds_angstrom": {"Si162": 1.658, "Al13": 1.79, "Al4": 1.929}, "bond_angles_degrees": [92, 117, 134], "iao_charge": -0.9, "O 1s shift, eV": {"HSE06": 0.21, "r²SCAN": 0.2, "PBEsol": 0.21}, "parts_of_PBEsol's_shift_eV": {"initial_state": 0.03, "final_state": 0.18}, "change_eV": {"HSE06": -0.27, "r²SCAN": -0.28, "PBEsol": -0.25}, "parts_of_PBEsol's_change_eV": {"initial_state": -0.16, "final_state": -0.09}}, {"atom": "Si132", "which": "bonded to the added H", "place": "0.2 Å into the amorphous Al₂O₃ from interface 1", "bonds_angstrom": {"H236": 1.475, "O110": 1.585, "O65": 1.611, "O208": 1.658}, "iao_charge": 1.56, "Si 2p shift, eV": {"HSE06": -0.64, "r²SCAN": -0.66, "PBEsol": -0.66}, "parts_of_PBEsol's_shift_eV": {"initial_state": -0.28, "final_state": -0.38}, "change_eV": {"HSE06": 0.18, "r²SCAN": 0.16, "PBEsol": 0.16}, "parts_of_PBEsol's_change_eV": {"initial_state": 0.34, "final_state": -0.18}}, {"atom": "Al38", "which": "bonded to the added H", "place": "2.4 Å into the amorphous Al₂O₃ from interface 1", "bonds_angstrom": {"H237": 1.61, "O98": 1.722, "O70": 1.736, "O96": 1.833}, "iao_charge": 1.2, "Al 2p shift, eV": {"HSE06": -0.2, "r²SCAN": -0.22, "PBEsol": -0.23}, "parts_of_PBEsol's_shift_eV": {"initial_state": -0.1, "final_state": -0.13}, "change_eV": {"HSE06": 0.5, "r²SCAN": 0.47, "PBEsol": 0.42}, "parts_of_PBEsol's_change_eV": {"initial_state": 0.68, "final_state": -0.26}}], "near_atoms_angstrom": {"H236": [0.19, 0.58, 0.29], "H237": [-0.42, -1.0, -0.5], "Al38": [-0.56, 0.12, -1.64], "Si132": [0.31, 2.03, 0.55], "O57": [1.05, -2.2, 0.67], "O98": [-2.02, 0.96, -1.27], "O70": [0.77, 0.96, -2.38], "O80": [-0.75, -1.19, 2.47], "Si162": [-0.28, -2.43, 1.54], "Al13": [-1.44, -2.24, -1.15], "O110": [-1.06, 2.78, 0.27], "O208": [1.51, 2.56, -0.46], "O65": [0.83, 2.17, 2.07], "O96": [-0.95, -1.33, -2.69], "O224": [-1.54, -2.82, 0.54], "Al6": [-2.7, 2.21, -0.11], "Al11": [2.33, -2.57, -0.39], "O218": [-1.49, -0.92], "O60": [2.11, -2.47, -2.17], "O194": [-0.44, -3.58, -1.78], "Al30": [0.47, -2.57, -3.1]}, "PBEsol's initial-state changes of the near atoms' lines, with no hole, eV": {"Al38 2p": 0.68, "Si132 2p": 0.34, "O57 1s": 0.09, "O98 1s": 0.27, "O70 1s": 0.33, "O80 1s": 0.18, "Si162 2p": 0.04, "Al13 2p": -0.06, "O110 1s": 0.36, "O208 1s": 0.41, "O65 1s": 0.3, "O96 1s": 0.09, "O224 1s": -0.16, "Al6 2p": 0.16, "Al11 2p": 0.07, "O218 1s": -0.09, "O60 1s": 0.05, "O194 1s": 0.12, "Al30 2p": 0.08}}], "agreement_of_the_functionals_on_the_changes": {"margin": 0.1, "all methods": {"on_each_atom's_sign": {"agree": 12, "disagree": 0}, "on_each_pair's_order": {"agree": 63, "disagree": 0, "too_close_to_tell": 3}}, "r²SCAN against HSE06": {"on_each_atom's_sign": {"agree": 12, "disagree": 0}, "on_each_pair's_order": {"agree": 64, "disagree": 0, "too_close_to_tell": 2}, "mean_difference": -0.0233, "mean_absolute_difference_as_percent_of_the_mean_size": 1.4, "mean_absolute_difference_in_changes_between_atoms_as_percent_of_their_mean_size": 1.0}, "PBEsol against HSE06": {"on_each_atom's_sign": {"agree": 12, "disagree": 0}, "on_each_pair's_order": {"agree": 63, "disagree": 0, "too_close_to_tell": 3}, "mean_difference": -0.0942, "mean_absolute_difference_as_percent_of_the_mean_size": 5.6, "mean_absolute_difference_in_changes_between_atoms_as_percent_of_their_mean_size": 5.2}}, "median minutes for one hole on 32 CPUs, with each functional starting from the last one's orbitals": {"PBEsol": 2.8, "r²SCAN": 3.1, "HSE06": 12.7}, "run_times": ["single points of the ground state in VASP, in PBEsol, then r²SCAN, then HSE06, 4 runs (235 to 236 atoms): 1,409 to 2,059 s each on 32 vCPUs (AMD EPYC, Intel Xeon).", "single points with a core hole in VASP, in PBEsol, then r²SCAN, then HSE06, 28 runs (235 to 236 atoms): 756 to 1,622 s each on 32 vCPUs (AMD EPYC, Intel Xeon)."]}